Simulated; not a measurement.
{"formula": "BiSI", "space_group": "Pnma", "property": "dielectric response", "method": {"name": "r²SCAN perturbation theory for the field, and r²SCAN+rVV10 finite displacements for the vibrations, at 0 K", "program": "dft", "known_error": "In our tests of r²SCAN on salts of Pb or Bi, without spin–orbit coupling, the static permittivity was typically 17% from the measured one and up to 68% (12 crystals), and no electronic permittivity under 10 was compared with a measurement."}, "notes": ["The indices and the reflectance, at normal incidence, hold well below the gap and above the vibrations, and the polarisability is by Clausius and Mossotti's relation. A single permittivity is a mean over directions, and the single index and the reflectance follow from the mean electronic permittivity. The principal indices are listed lowest first, and the birefringence is their spread.", "Tensors have x along a and y in the plane of a and b, and a Born tensor is that of the atom at its site's listed position, with a row for each direction of the field.", "The listed frequencies are harmonic, at Γ and transverse, with each degenerate set given once. Stability away from Γ wasn't calculated.", "The remaining notes are on the crystal's structure and ground state.", "Without spin–orbit coupling, the gap in r²SCAN+rVV10 of a compound of Pb, Bi or Po can be far wider than the real one, as it is in PbTe and Bi₂Te₃.", "With spin–orbit coupling a gap in r²SCAN+rVV10 is usually too narrow, so it needn't be nearer the real one than the gap without."], "caution": "The crystal's structure or ground state is in some doubt; see the notes after the results.", "values": {"static_permittivity": 38.5, "electronic_permittivity": 8.65, "ionic_permittivity": 29.8, "refractive_index": 2.94, "principal_refractive_indices": [2.631, 2.885, 3.273], "birefringence": 0.642, "reflectance_below_the_gap": 0.243, "electronic_polarisability_Å3_per_formula_unit": 15.9, "static_permittivity_tensor": [[11.3, 0, 0], [0, 83.7, 0], [0, 0, 20.4]], "electronic_permittivity_tensor": [[6.92, 0, 0], [0, 10.7, 0], [0, 0, 8.32]], "born_charges_e": [{"site": "Bi", "mean": 4.39, "tensor": [[2.8, 0, 0.03], [0, 6.42, 0], [1.07, 0, 3.94]]}, {"site": "S", "mean": -2.29, "tensor": [[-1.34, 0, 0.05], [0, -3.57, 0], [0.93, 0, -1.96]]}, {"site": "I", "mean": -2.1, "tensor": [[-1.46, 0, -0.69], [0, -2.86, 0], [-1.03, 0, -1.99]]}], "infrared_active_frequencies_cm-1": [27, 42, 46, 64, 68, 95, 100, 192, 235, 241, 282, 291], "permittivity_that_each_adds": [0.42, 1.94, 22.5, 0.2, 0.55, 1.43, 0.29, 1.84, 0.26, 0.07, 0.19, 0.12], "other_optical_frequencies_cm-1": [28, 39, 44, 48, 50, 58, 62, 62, 71, 75, 88, 98, 110, 122, 193, 228, 230, 232, 237, 292, 294], "highest_polar_longitudinal_frequency_cm-1": 299}, "measured": ["The measured highest Raman-active phonon that isn't an LO mode is 284 cm⁻¹, by Raman scattering, on a film (Caño et al., Small, 2025).", "A measured frequency includes anharmonicity, which a harmonic one leaves out, and a mode that the measurement doesn't see can lie higher.", "Measured on BiSI (Pnma): highest zone-centre phonon 284 cm⁻¹ (film, Raman).", "Measured on BiSI (orthorhombic paraelectric, Pnma): highest zone-centre phonon 285 cm⁻¹ (film, Raman)."], "structure": {"cell": {"a": 8.578, "b": 4.174, "c": 10.357}, "sites": [["Bi", "4c", 0.1298, 0.25, 0.1232], ["S", "4c", 0.3409, 0.25, 0.4521], ["I", "4c", 0.5094, 0.25, 0.8287]], "relaxed_in": "r²SCAN+rVV10", "starting_structure": "a measured one from the Crystallography Open Database"}, "ground_state": {"method": "r²SCAN+rVV10", "program": "dft", "energy_above_hull_meV_per_atom": 0, "magnetic_order": "none"}, "notes_on_the_results": {"notes": ["Of the 29.8 that the ions add to the mean permittivity, 22.5 comes from the vibration at 46 cm⁻¹ (kinetic energy 60% I and 40% Bi). The lowest vibration that adds 0.1 or more is at 27 cm⁻¹ (56% Bi and 35% I), and adds 0.42. The polar vibrations' mean frequency, weighted by what each adds and taken over inverse squares, is 49 cm⁻¹.", "The lowest optical vibration's kinetic energy is 56% Bi and 35% I, and the highest one's 95% S.", "The structure's symmetry forbids piezoelectricity.", "The remaining notes are on the crystal's structure and ground state.", "Only estimates put some other structures of this formula higher, so one may still be lower. They rest partly on a stored DFT result in the DFT code's r²SCAN, shifted by a fit to the scale of the DFT code's r²SCAN+rVV10, and partly on a structure that a learned potential relaxed, and DFT didn't."]}, "run_times": {"this_property": ["r²SCAN+rVV10 finite-difference Γ-point phonons with their ground state (12 atoms, 40 k-points): 48 s on 16 vCPUs (AMD EPYC).", "r²SCAN DFPT permittivity and Born charges with their ground state (12 atoms, 40 k-points, further k-points of its own for the field's response): 77 s on 16 vCPUs (AMD EPYC).", "Together these used 33 vCPU-minutes."]}}